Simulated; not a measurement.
{"conductor": "Al (fcc)", "boundary": "Σ3 (11-1)/(-1-15)[1-10] asymmetric tilt boundary", "disorientation_deg": 60.0, "series": ["The resistance of grain boundaries in Al (fcc): the misorientation of the (111) twin, on other planes through [1-10]", "The resistance of the Σ3 (11-1)/(-1-15)[1-10] asymmetric tilt boundary in cubic conductors"], "method": "Landauer transmission at zero bias between two semi-infinite perfect crystals, from plane-wave PAW DFT in our DFT code, in r²SCAN, PBEsol and LAK (the meta-GGA of Lebeda, Aschebrock and Kümmel), all on one structure. The junction's potential comes from a slab of 68 atoms, with about 15 Å or more of each crystal, k-points that span 38 Å or more, a Gaussian smearing of 0.1 eV and no search for lower electronic states. Each crystal's potential comes from a bulk run of its own. The plane waves fade out smoothly around 300 eV in r²SCAN, 300 eV in PBEsol and 570 eV in LAK. The conductance per area, G, is averaged over the electrons' energies at 300 K, with the atoms at rest, and is summed over 2,012 inequivalent k-points in r²SCAN, which the program refined. With G₁ and G₂ the perfect crystals' ballistic conductances, the specific resistance is 1/G − (1/G₁ + 1/G₂)/2, a formula that takes the arriving electrons' directions to be randomised. 1 fΩ m² is 10⁻¹⁵ Ω m². In r²SCAN, PBEsol and LAK we left out the program's second self-consistent run, at 300 K and on refined k-points.", "structure_found_by": "The clean boundary is flat, ordered and at 0 K. 1,584 trials on interatomic potentials, ranked by the learned potential PET-MAD, proposed its forms. r²SCAN relaxed the best in a periodic bicrystal, whose boundaries are about 14 Å apart, and this is the lowest that ended soundly, or the simplest that ties with it. It was then set between two perfect crystals at r²SCAN's lattice, which were held at the offset of that bicrystal's grains, and r²SCAN relaxed the 21 Å between them again, in a slab with about 7 Å or more of each.", "tests": "On 15 ordered grain boundaries in 11 conductors, 25 Å of each crystal in the slab changed the resistance by at most 0.5%. Relaxing a region about 10 Å thicker around each of those boundaries changed its resistance by at most 2%. As a second code, SIESTA with TBtrans repeated 200 of our smaller ordered boundaries in PBEsol, on the same structures and by the same formula. Of those, 95 had a guest, and 183 were drawn at random. It gave no result on 2 more. Our DFT code's whole resistance differed from SIESTA's by a median 1.3%, and by at most 20%.", "lab_check": "This method missed its lab check. As a share of what measured polycrystals show for each boundary crossed, which is itself uncertain by up to twofold, the median resistance of clean coincidence boundaries was about 90% in Al, 20% in Cu and 20% in Ni. Against less certain measurements it was about 50% in Au and 80% in Mo. Aluminium's coherent twin resisted 9 times as much as in its one measurement, in each of two programs. Earlier studies by this method missed too, as real boundaries in bulk metals resisted more than the calculated ones.", "results": {"r²SCAN": {"specific_resistance_fOhm_m2": 0.239, "conductance_per_fOhm_m2": 1.062, "perfect_crystal's_ballistic_conductance_per_fOhm_m2": {"lower grain": 1.39, "upper grain": 1.46}, "percent_of_channels_reflected": {"lower grain": 23.6, "upper grain": 27.1}, "percent_that_must_reflect_for_want_of_a_channel_at_the_same_wavevector_of_this_cell": {"lower grain": 8.0, "upper grain": 12.0}, "program's_estimate_of_the_k_sum's_error_in_the_conductance_percent": 0.4}, "PBEsol": {"specific_resistance_fOhm_m2": 0.221, "conductance_per_fOhm_m2": 1.127, "perfect_crystal's_ballistic_conductance_per_fOhm_m2": {"lower grain": 1.47, "upper grain": 1.53}, "percent_of_channels_reflected": {"lower grain": 23.2, "upper grain": 26.5}, "percent_that_must_reflect_for_want_of_a_channel_at_the_same_wavevector_of_this_cell": {"lower grain": 8.0, "upper grain": 12.0}, "program's_estimate_of_the_k_sum's_error_in_the_conductance_percent": 0.4}, "LAK": {"specific_resistance_fOhm_m2": 0.243, "conductance_per_fOhm_m2": 1.043, "perfect_crystal's_ballistic_conductance_per_fOhm_m2": {"lower grain": 1.36, "upper grain": 1.43}, "percent_of_channels_reflected": {"lower grain": 23.6, "upper grain": 27.0}, "percent_that_must_reflect_for_want_of_a_channel_at_the_same_wavevector_of_this_cell": {"lower grain": 8.0, "upper grain": 12.0}, "program's_estimate_of_the_k_sum's_error_in_the_conductance_percent": 0.5}}, "range_across_methods_as_percent_of_their_mean": 9.4, "resistivity_that_one_such_boundary_across_a_line_every_10_nm_would_add_uOhm_cm": {"r²SCAN": 2.39, "PBEsol": 2.21, "LAK": 2.43}, "copper_calculated_likewise": {"boundary": "Σ3 (11-1)/(-1-15)[1-10] asymmetric tilt boundary", "specific_resistance_fOhm_m2": {"r²SCAN": 0.12, "PBEsol": 0.12, "LAK": 0.122}, "this_boundary's_over_that": {"r²SCAN": 2.0, "PBEsol": 1.8, "LAK": 2.0}}, "the_boundary": {"about": "In r²SCAN, for the clean boundary in the periodic bicrystal. A bond joins atoms within 3.41 Å. An atom is disturbed if its neighbours lie, as a root mean square, over a tenth of the shortest bond from their places in either grain.", "lattice_constants_A": [3.995, 3.995, 3.995], "energy_J_m2": 0.521, "excess_volume_A3_per_A2": 0.32, "repeat's_area_A2": 20.7, "the_boundary's_plane_is": "no mirror or glide plane", "disturbed_atoms_per_nm2": 33.8, "net_bonds_missing_per_nm2": 9.6, "shortest_distances_A": {"bicrystal": {"Al–Al": 2.7}, "bulk": {"Al–Al": 2.82}}}, "its_electrons": {"method": "r²SCAN", "percent_reflected_at_0.15_eV_below_the_Fermi_level_at_it_and_0.15_eV_above": [23, 26, 26]}, "structure": {"repeat_in_the_plane_A": [[2.8246, 0.0, 0.0], [1.4123, 7.3387, 0.0]], "lower_crystal": {"fills_the_heights_below_A": 2.993, "vectors_A": [[-1.4123, -2.4462, 0.0], [1.4123, -2.4462, 0.0], [0.0, -1.6308, 2.3063]], "atoms_A": [["Al", 4.237, 7.339, 6.452]]}, "atoms_between_A": [["Al", 2.822, 1.616, 4.157], ["Al", 2.822, 6.509, 4.15], ["Al", 1.41, 4.059, 4.144], ["Al", 2.82, 4.857, 6.45], ["Al", -0.005, -0.025, 6.461], ["Al", 1.408, 2.424, 6.482], ["Al", 1.405, 5.645, 8.722], ["Al", 1.405, 0.783, 8.752], ["Al", 2.818, 3.235, 8.819], ["Al", 2.815, 6.428, 10.969], ["Al", 2.816, 1.574, 11.066], ["Al", 1.403, 4.061, 11.248], ["Al", 1.399, 7.045, 13.21], ["Al", 1.403, 2.268, 13.375], ["Al", 2.81, 4.725, 13.995], ["Al", 1.395, 0.404, 15.404], ["Al", 1.392, 3.104, 15.973], ["Al", 1.392, 5.754, 16.648], ["Al", 2.804, 1.222, 17.607], ["Al", 2.803, 3.912, 18.29], ["Al", 2.802, 6.607, 19.03], ["Al", 1.389, 2.018, 19.871], ["Al", 1.389, 4.726, 20.602], ["Al", 2.8, 0.101, 21.365], ["Al", 2.799, 2.825, 22.16], ["Al", 2.799, 5.538, 22.912], ["Al", 1.386, 0.92, 23.675]], "upper_crystal": {"fills_the_heights_above_A": 24.069, "vectors_A": [[2.8246, 0.0, 0.0], [1.4123, 7.3387, 0.0], [0.0, 2.718, 0.7688]], "atoms_A": [["Al", 4.209, 4.732, 20.609]]}}, "run_times": ["r²SCAN relaxation between two leads, in our DFT code (45 atoms): 32 s on 16 vCPUs (Intel Xeon 6975P-C).", "r²SCAN transmission in our DFT code (68 atoms): 1,705 s on 16 vCPUs (Intel Xeon).", "PBEsol transmission in our DFT code (68 atoms): 1,437 s on 16 vCPUs (Intel Xeon 6975P-C).", "LAK transmission in our DFT code (68 atoms): 3,468 s on 16 vCPUs (Intel Xeon)."]}